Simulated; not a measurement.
{"formula": "Li3Mg2PdO6", "space_group": "C2/m", "property": "magnetic ground state among collinear orders", "method": {"name": "r²SCAN", "program": "dft", "known_error": "On oxides and halides that come out as metals without a U in our tests, it told rightly whether a magnet has a net moment or is an antiferromagnet in 25 of 44, and gave moments to 32 of 38 that have no magnetic order. Its competing phases and elements may have used any of our builds. Put on one zero, their energies agreed within 0.13 meV per atom in nine of ten, but about one magnetic run in fifty ended in another state."}, "notes": ["The moments are spins alone, and a site's is that within a sphere whose radius is about 0.4 of its atom's shortest bond.", "A label such as O1 counts that element's sites, in the structure's order.", "Without a U, r²SCAN can turn an insulating oxide or halide with moments into a metal.", "r²SCAN can give a metal moments that are too large, or that the real one lacks, and can choose the wrong order."], "caution": "Some of these results are doubtful; see the notes after them.", "values": {"magnetic_order": "ferromagnetic", "kind_of_order_is_decided_in_this_method": true, "net_moment_μB_per_formula_unit": 1.0, "magnetisation_T": 0.11, "site_moments_μB": {"Pd": 0.27, "O1": 0.12, "O2": 0.1}, "spin_polarisation_at_fermi_level_percent": -96, "whole_band_gap_of_the_insulating_spin_eV": 2.49, "list_of_orders": [{"order": "parallel spins", "energy_meV_per_magnetic_atom": 0}, {"order": "spins opposed in half of the Pd–Pd pairs at 5.07 Å, 1/3 at 5.14 Å and none at 5.87 Å", "energy_meV_per_magnetic_atom": 21}, {"order": "spins opposed in all of the Pd–Pd pairs at 5.07 Å, none at 5.14 Å and all at 5.87 Å", "energy_meV_per_magnetic_atom": 28}, {"order": "spins opposed in none of the Pd–Pd pairs at 5.07 Å, 2/3 at 5.14 Å and all at 5.87 Å (0.2 μB on Pd)", "energy_meV_per_magnetic_atom": 34}]}, "structure": {"cell": {"a": 5.133, "b": 8.905, "c": 5.067, "beta": 109.69}, "sites": [["Li", "2a", 0, 0, 0], ["Li", "4g", 0, 0.3388, 0], ["Mg", "4h", 0, 0.1673, 0.5], ["Pd", "2d", 0, 0.5, 0.5], ["O", "4i", 0.2555, 0, 0.7319], ["O", "8j", 0.2383, 0.3394, 0.7341]], "relaxed_in": "r²SCAN", "starting_structure": "a calculated one from the Alexandria database"}, "ground_state": {"method": "r²SCAN", "program": "dft", "energy_above_hull_meV_per_atom": 38}, "notes_on_the_results": {"notes": ["By their coarse meshes of k-points, the list's energies can be several meV off.", "The polarisation is averaged over about 0.1 eV, and is negative since it favours the minority spin.", "This is the lowest state found from eight collinear starts. The list's distances and energies, per Pd, are from rougher runs with fewer k-points, on the structure relaxed from parallel spins. With the two compared states relaxed and with the full k-points, the best other state of short period (spins opposed in all of the pairs at 5.07 Å, none at 5.14 Å and all at 5.87 Å) lies 27 meV per Pd higher. An order that turns over less often, as with two layers up and two down, or unevenly, as with one spin in four, lies closer to parallel spins, at +20 meV per Pd with the full k-points, but isn't counted as the best other state. The list leaves out further states, from +35 up.", "The ground state's Fermi level lies about 0.4 eV below a gap of about 2.0 eV, with 1 hole between them for every 12 atoms. It is a half-metal, with its gap in the majority spin."]}}